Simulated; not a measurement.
{"formula": "KYTe2", "space_group": "R-3m", "property": "electronic permittivity and Born charges", "method": {"name": "HSE06 perturbation theory, with the ions held, on the structure from r²SCAN+rVV10", "program": "dft", "known_error": "In our tests of HSE06 on 19 crystals without moments, the electronic permittivity was typically 2% from the measured one, and at worst 35% too low."}, "notes": ["The indices and the reflectance, at normal incidence, hold well below the gap and above the vibrations, and the polarisability is by Clausius and Mossotti's relation. A single permittivity is a mean over directions, and the single index and the reflectance follow from the mean electronic permittivity. The principal indices are listed lowest first, and the birefringence is their spread.", "Tensors have x along a and y in the plane of a and b, and a Born tensor is that of the atom at its site's listed position, with a row for each direction of the field.", "The structure's stability wasn't tested in HSE06.", "The values leave out spin–orbit coupling.", "The remaining notes are on the crystal's structure and ground state.", "The gap in r²SCAN+rVV10 is typically 20 to 30% too narrow, by our tests.", "With spin–orbit coupling a gap in r²SCAN+rVV10 is usually too narrow, so it needn't be nearer the real one than the gap without."], "structure": {"cell": {"a": 4.464, "c": 24.301}, "sites": [["K", "3a", 0, 0, 0], ["Y", "3b", 0, 0, 0.5], ["Te", "6c", 0, 0, 0.2373]], "relaxed_in": "r²SCAN+rVV10", "starting_structure": "a calculated one from the Materials Project"}, "values": {"electronic_permittivity": 5.71, "refractive_index": 2.39, "principal_refractive_indices": [2.154, 2.498, 2.498], "birefringence": 0.344, "reflectance_below_the_gap": 0.168, "electronic_polarisability_Å3_per_formula_unit": 20.4, "electronic_permittivity_tensor": [[6.24, 0, 0], [0, 6.24, 0], [0, 0, 4.64]], "born_charges_e": [{"site": "K", "mean": 1.27, "tensor": [[1.0, 0, 0], [0, 1.0, 0], [0, 0, 1.79]]}, {"site": "Y", "mean": 3.32, "tensor": [[4.16, 0, 0], [0, 4.16, 0], [0, 0, 1.64]]}, {"site": "Te", "mean": -2.29, "tensor": [[-2.58, 0, 0], [0, -2.58, 0], [0, 0, -1.72]]}]}, "ground_state": {"method": "r²SCAN+rVV10", "program": "dft", "energy_above_hull_meV_per_atom": 0, "magnetic_order": "none"}, "run_times": {"this_property": ["HSE06 single point (4 atoms, 32 k-points): 6 s on 16 vCPUs (AMD EPYC).", "HSE06 DFPT permittivity and Born charges with their ground state (4 atoms, 32 k-points, 256-point k-mesh for the field's response in a reduced basis, 864-point k-mesh for the sum of the electric susceptibility, 3×3×3 k-mesh for the exact exchange in that response): 6.7 min on 16 vCPUs (AMD EPYC).", "Together these used 1.8 vCPU-hours."]}}